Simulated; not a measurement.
{"title": "On β-ZrF₄(100) with one added ZrF₄ unit, one Zr atom takes 2 tfac in exchange for the surface's halide", "sort": "ligand exchange", "process": "A model of a step in thermal atomic layer etching. Materials and reagents are varied systematically, so this pair needn't be a known or workable etch.", "surface": "β-ZrF₄(100) with one added ZrF₄ unit. The reacting atom is the added Zr. As prepared it has 6 F as neighbours, of which 2 F are terminal. But the starting surface here is a rebuilt form that a search found, 0.06 eV below the prepared one in r²SCAN+rVV10, in which the Zr atom has 6 F as neighbours.", "notation": "Each energy is that of its equation's right side less the left, so it's negative where energy is released. What isn't in square brackets is a gas. tfac is trifluoroacetylacetonate.", "series": [{"series": "On fluorides and fluorinated surfaces, a metal atom takes 2 tfac in exchange for the surface's halide", "what_changes": "the surface", "here": "β-ZrF₄(100) with one added ZrF₄ unit"}, {"series": "On β-ZrF₄(100) with one added ZrF₄ unit, one Zr atom takes 2 of an anionic ligand in exchange for the surface's halide", "what_changes": "the ligand", "here": "tfac"}, {"series": "On β-ZrF₄(100) with one added ZrF₄ unit, one Zr atom takes one tfac after another", "what_changes": "their number", "here": 2}], "method": {"slab": "The slab was cut from the crystal, at r²SCAN+rVV10's lattice, as a stoichiometric and nonpolar one whose ending the learned potential PET-MAD chose. Both its sides were relaxed in r²SCAN+rVV10 before its lowest atoms were held. One formula unit was then put on top, in the lowest place that the potential found, as a model of a rough surface. A search with that potential then led to a lower form of its top, which DFT confirmed and relaxed. For this record DFT relaxed all but the 54 held atoms of the slab's 165 (Zr₃₃F₁₃₂), in a periodic cell of 12.59 by 12.59 Å at 75° (1.54 nm²) that is 35 Å high.", "dft": "Plane-wave PAW DFT in our DFT code, with a cutoff of 570 eV (around which the plane waves fade out), the Γ point alone, Gaussian smearing of 0.02 eV and a dipole correction. Each gas is one molecule in a box, at the same cutoff. Structures were converged on r²SCAN+rVV10's own forces, to 0.03 eV/Å unless a doubt says otherwise, by our optimiser, in which a learned potential only chooses the next point. Each energy is then a single point with a search for lower electronic states, magnetic ones included. The values in HSE06-D3(BJ), rev-vdW-DF2, RPBE and ωB97M-V are such single points on r²SCAN+rVV10's structures, and not those methods' own minima or saddles. RPBE has no dispersion term, so can put a state that dispersion binds, as it does a large adsorbed molecule, far too high.", "search": "Each changed surface was searched with the potential PET-MAD-S 1.6, learned from r²SCAN without spin, with D3(BJ) added, in 144 to 576 relaxations from random starts, short hot dynamics, ligands placed anew and hops of anions. Only forms in which every ligand is whole and bonded to the reacting atom, and no other metal atom has moved by over 1.6 Å, were counted. Those counts include a deeper search, from new starts and with more moves of anions, for the surface with 2 tfac on its Zr atom and 2 F fewer and the surface without its Zr atom and 4 F. The vacancy was also searched without the limit on moves, which gained 0.1 eV at most. More starts were then made from these states' forms and their relatives' (with other ligands, or more or fewer, on this slab or a like one), and most were first relaxed and ranked with a second learned potential. Such a start led DFT to the given form of [the starting surface] and [the surface with 2 tfac on its Zr atom and 2 F fewer]. This record's counts and times leave out that ranking, and the starts that weren't kept. Molecules' shapes and spins were searched with the learned potential OrbMol-v2. DFT relaxed the lowest one or few of each, and its own lowest is given. A lower form may exist.", "crystal": "The bulk crystal is ZrF₄ in the space group C2/c, relaxed in r²SCAN+rVV10, with a 3×3×4 mesh of k-points."}, "known_errors": ["This sort missed our check against the temperatures at which chlorosilanes and TiCl₄ begin to etch fluoride powders, which tests only an order. Over 17 cases, the energy of an atom's whole removal from one flat face in r²SCAN+rVV10 put 28 of 38 like pairs (74%) in the measured order, where the mark was 75% and chance gives 50%. Those cases rest on seven slabs, and no other ligand or sort of surface was tested.", "A search with twice the effort and another seed led DFT to a form of one of the changed surfaces over 0.1 eV lower in 11 of 46 repeated cases (by up to 1.33 eV). Those repeats were made without any deeper search. On halides, slabs with 1.5 to 2.1 times the atoms changed 12 cases' energies by 0.076 eV on average (2.1% of their mean size), and by at most 0.22. VASP, on the same structures and where it found the same total moments, changed 26 cases' energies by 0.035 eV on average (1.3% of their mean size), and by at most 0.18. A finer k-mesh changed 24 cases' energies by 0.007 eV on average (0.2% of their mean size), and by at most 0.08.", "With two or more ligands on the atom, one search alone can miss a far lower form. ", "Molecules and crystals passed our check of the changes between like cases, against measured or tabulated enthalpies, which include the vibrations that these energies lack. r²SCAN+rVV10's mean errors, with their shares of the enthalpies' mean size, were 0.17 eV (5%) for 19 sublimations of halides, 0.10 eV (9%) for 13 gaseous dimers and adducts, 0.31 eV (33%) for 9 gas reactions that each exchange two to four F for Cl (half of it from InF₃ alone) and 0.33 eV (35%) for 4 reactions that form gaseous acetylacetonates. In the first two groups its values mostly lie above the enthalpies. On r²SCAN+rVV10's structures the four shares were 4, 8, 50 and 52% in HSE06-D3(BJ); 11, 10, 39 and 46% in rev-vdW-DF2; 43, 42, 41 and 53% in RPBE; 4, 5, 35 and 24% in ωB97M-V.", "Energies are electronic ones, extrapolated to no smearing, with no zero-point, thermal or entropy terms and no spin–orbit coupling. They hold for this slab and coverage, and the slab's size wasn't varied for this case.", "These are differences between minima. No barrier was calculated, nor any decomposition of the ligands, and each gas is the one written molecule, though some would condense or form larger ones."], "doubts": ["Some of these results are doubtful; see the notes after them."], "values": [{"quantity": "energy to take up the last ligand from its acid", "definition": "[the surface with 1 tfac on its Zr atom and 1 F fewer] + Htfac → [the surface with 2 tfac on its Zr atom and 2 F fewer] + HF", "eV": {"r²SCAN+rVV10": -0.51, "HSE06-D3(BJ)": -0.53, "rev-vdW-DF2": -0.41, "RPBE": 0.22, "ωB97M-V": -0.59}, "agreement": "The 4 methods with dispersion agree on the sign, and span 0.18 eV, or 35% of r²SCAN+rVV10's value. RPBE, without dispersion, has the opposite sign to r²SCAN+rVV10."}, {"quantity": "energy for the atom to leave with its ligands", "definition": "[the surface with 2 tfac on its Zr atom and 2 F fewer] → [the surface without its Zr atom and 4 F] + ZrF₂(tfac)₂", "eV": {"r²SCAN+rVV10": 2.85, "HSE06-D3(BJ)": 2.53, "rev-vdW-DF2": 2.09, "RPBE": -0.13, "ωB97M-V": 2.87}, "agreement": "The 4 methods with dispersion agree on the sign, and span 0.78 eV, or 27% of r²SCAN+rVV10's value. RPBE, without dispersion, has the opposite sign to r²SCAN+rVV10."}, {"quantity": "energy for the atom to leave as its plain halide", "definition": "[the starting surface] → [the surface without its Zr atom and 4 F] + ZrF₄", "eV": {"r²SCAN+rVV10": 2.1, "HSE06-D3(BJ)": 1.54, "rev-vdW-DF2": 1.21, "RPBE": -0.87, "ωB97M-V": 2.12}, "agreement": "The 4 methods with dispersion agree on the sign, and span 0.91 eV, or 43% of r²SCAN+rVV10's value. RPBE, without dispersion, has the opposite sign to r²SCAN+rVV10."}, {"quantity": "energy of the whole removal from this site", "definition": "[the starting surface] + 2 Htfac → [the surface without its Zr atom and 4 F] + ZrF₂(tfac)₂ + 2 HF", "eV": {"r²SCAN+rVV10": 1.68, "HSE06-D3(BJ)": 1.17, "rev-vdW-DF2": 1.01, "RPBE": -0.43, "ωB97M-V": 1.54}, "agreement": "The 4 methods with dispersion agree on the sign, and span 0.67 eV, or 40% of r²SCAN+rVV10's value. RPBE, without dispersion, has the opposite sign to r²SCAN+rVV10."}, {"quantity": "energy of the whole removal from the bulk crystal", "definition": "[one Zr atom's share of the bulk crystal] + 2 Htfac → ZrF₂(tfac)₂ + 2 HF", "eV": {"r²SCAN+rVV10": 2.18, "HSE06-D3(BJ)": 1.92, "rev-vdW-DF2": 1.68, "RPBE": 0.81, "ωB97M-V": 2.04}, "agreement": "The 4 methods with dispersion agree on the sign, and span 0.50 eV, or 23% of r²SCAN+rVV10's value. RPBE, without dispersion, has the same sign as r²SCAN+rVV10."}], "notes": ["HSE06-D3(BJ), rev-vdW-DF2 and above all RPBE put the prepared surface below the rebuilt one, which shifts their values wherever only one side is rebuilt.", "With 2 tfac, 1 of the surface's own F has gone to a new site, and that state's energy includes this, on which the methods can differ much."], "states": {"about": "All of these are r²SCAN+rVV10's, unless a key names another method. An atom's number is its place in the cell, and a bonded neighbour is any atom within about 1.3 times the sum of the covalent radii. A slab's gap and edges are those of the whole thin slab at its k-points, surface states and underside included, so they aren't the material's own. Where a molecule has no bound empty level, its LUMO is a state of its box. The dipole is the whole cell's, and is positive where its positive end is on top. Numbers differ from state to state. Positions are those of the reacting atom, its ligands and their bonded neighbours, or of the atoms around a vacancy, with the vacuum along +z.", "each": [{"state": "the starting surface", "formula": "Zr₃₃F₁₃₂", "other_starts_relaxed_by_dft_lie_higher_by_eV": [0.06], "bonded_neighbours_Å": {"Zr161": "F164 1.88, F146 2.00, F165 2.04, F162 2.07, F141 2.07, F163 2.08"}, "bonds_that_tie_it_to_the_surface_Å": {"Zr161": [2.0, 2.04, 2.07, 2.07, 2.08]}, "bader_charges_e": {"Zr161": 2.88}, "gap_eV": {"r²SCAN+rVV10": 5.35, "HSE06-D3(BJ)": 6.89}, "band_edges_from_the_vacuum_eV": {"r²SCAN+rVV10": {"highest_filled": -10.2, "lowest_empty": -4.84}, "HSE06-D3(BJ)": {"highest_filled": -11.37, "lowest_empty": -4.48}}, "dipole_e_Å": 0.36, "positions_Å": "F141 9.02 8.54 17.37; F146 10.94 7.50 18.76; Zr161 9.47 8.69 19.39; F162 7.69 9.72 19.18; F163 10.50 10.39 18.79; F164 9.75 8.88 21.24; F165 8.31 7.00 19.41"}, {"state": "the surface with 1 tfac on its Zr atom and 1 F fewer", "formula": "Zr₃₃C₅H₄O₂F₁₃₄", "other_starts_relaxed_by_dft_lie_higher_by_eV": [0.15, 0.23, 0.45], "bonded_neighbours_Å": {"Zr161": "F162 1.89, F146 2.11, F164 2.15, F141 2.20, F163 2.25, O165 2.09, O174 2.09"}, "bonds_that_tie_it_to_the_surface_Å": {"Zr161": [2.11, 2.15, 2.2, 2.25]}, "ligands'_bonds_to_metal_atoms_Å": ["tfac: O165–Zr161 2.09, O174–Zr161 2.09"], "rise_from_its_starting_place_Å": 0.5, "bader_charges_e": {"Zr161": 2.84, "O165": -1.21, "O174": -1.22, "sum over the ligands": -0.57}, "gap_eV": {"r²SCAN+rVV10": 2.79, "HSE06-D3(BJ)": 3.65}, "dipole_e_Å": 0.5}, {"state": "the surface with 2 tfac on its Zr atom and 2 F fewer", "formula": "Zr₃₃C₁₀H₈O₄F₁₃₆", "other_starts_relaxed_by_dft_lie_higher_by_eV": [0.07, 0.12, 0.12, 0.16, 0.17, 0.2], "bonded_neighbours_Å": {"Zr161": "F146 2.04, F163 2.11, F141 2.23, O173 2.08, O187 2.09, O178 2.11, O164 2.14"}, "bonds_that_tie_it_to_the_surface_Å": {"Zr161": [2.04, 2.11, 2.23]}, "ligands'_bonds_to_metal_atoms_Å": ["tfac: O164–Zr161 2.14, O173–Zr161 2.08", "tfac: O178–Zr161 2.11, O187–Zr161 2.09"], "rise_from_its_starting_place_Å": 0.74, "bader_charges_e": {"Zr161": 2.8, "O164": -1.21, "O173": -1.22, "O178": -1.21, "O187": -1.22, "sum over the ligands": -1.17}, "gap_eV": {"r²SCAN+rVV10": 3.03, "HSE06-D3(BJ)": 3.89}, "band_edges_from_the_vacuum_eV": {"r²SCAN+rVV10": {"highest_filled": -6.94, "lowest_empty": -3.91}, "HSE06-D3(BJ)": {"highest_filled": -7.44, "lowest_empty": -3.55}}, "dipole_e_Å": 1.16, "positions_Å": "F141 7.58 9.83 19.09; F146 10.05 9.75 18.51; Zr161 9.26 8.79 20.13; F163 8.61 7.40 18.69; O164 7.48 8.28 21.21; C165 6.60 9.03 21.74; C166 5.35 8.27 22.22; F167 4.28 9.08 22.31; F168 5.59 7.78 23.45; F169 5.05 7.26 21.42; C170 6.72 10.38 22.00; C171 7.92 11.07 21.77; C172 8.07 12.51 22.11; O173 8.95 10.49 21.28; H174 5.88 10.90 22.45; H175 7.23 12.89 22.69; H176 8.14 13.06 21.17; H177 9.01 12.66 22.64; O178 9.70 6.93 21.01; C179 10.71 6.43 21.61; C180 10.45 5.01 22.14; F181 9.74 5.11 23.28; F182 11.58 4.36 22.42; F183 9.74 4.29 21.28; C184 11.91 7.05 21.86; C185 12.11 8.38 21.45; C186 13.43 9.04 21.62; O187 11.19 9.07 20.89; H188 12.70 6.51 22.34; H189 13.98 8.62 22.46; H190 13.32 10.11 21.70; H191 14.02 8.85 20.71"}, {"state": "Htfac", "formula": "C₅H₅O₂F₃", "bonded_neighbours_Å": {"H1": "O11 1.02"}, "bader_charges_e": {"H1": 0.65, "O11": -1.19}}, {"state": "HF", "formula": "HF", "bonded_neighbours_Å": {"H1": "F2 0.92"}, "bader_charges_e": {"H1": 0.72, "F2": -0.72}}, {"state": "the surface without its Zr atom and 4 F", "formula": "Zr₃₂F₁₂₈", "other_starts_relaxed_by_dft_lie_higher_by_eV": [0.28], "bonded_neighbours_Å": {"F141": "Zr21 1.88", "F160": "Zr23 1.87", "Zr21": "F141 1.88, F142 1.91, F114 2.12, F111 2.14, F127 2.17, F110 2.21, F128 2.25", "Zr30": "F147 1.87, F128 2.02, F117 2.04, F134 2.04, F139 2.05, F109 2.12", "Zr26": "F148 1.87, F118 2.07, F122 2.08, F120 2.08, F125 2.10, F126 2.15, F121 2.20", "Zr22": "8 F at 2.07 to 2.14"}, "gap_eV": {"r²SCAN+rVV10": 5.56, "HSE06-D3(BJ)": 7.06}, "dipole_e_Å": 0.02, "positions_Å": "Zr21 5.99 9.62 17.95; Zr22 8.85 8.41 15.14; Zr26 12.36 7.21 17.04; Zr30 7.30 5.73 17.91; F141 6.92 10.15 19.50; F160 11.33 11.30 18.92"}, {"state": "ZrF₂(tfac)₂", "formula": "ZrC₁₀H₈O₄F₈", "other_starts_relaxed_by_dft_lie_higher_by_eV": [0.08], "bonded_neighbours_Å": {"Zr1": "F2 1.91, F3 1.91, O13 2.10, O27 2.10, O4 2.21, O18 2.21"}, "bader_charges_e": {"Zr1": 2.78, "F2": -0.7, "F3": -0.7, "O4": -1.23, "O13": -1.24, "O18": -1.23, "O27": -1.24}, "homo_lumo_gap_eV": {"r²SCAN+rVV10": 3.43, "HSE06-D3(BJ)": 4.26}, "positions_Å": "Zr1 10.12 8.23 10.45; F2 10.63 6.48 9.85; F3 8.97 7.85 11.93; O4 10.01 10.39 10.88; C5 10.93 11.21 11.15; C6 10.50 12.67 11.01; F7 11.47 13.54 11.32; F8 9.44 12.93 11.79; F9 10.13 12.91 9.74; C10 12.23 10.91 11.53; C11 12.67 9.60 11.70; C12 14.04 9.31 12.22; O13 11.94 8.58 11.45; H14 12.91 11.72 11.74; H15 14.60 10.21 12.44; H16 14.57 8.72 11.47; H17 13.96 8.68 13.11; O18 11.16 9.15 8.74; C19 10.71 9.89 7.82; C20 11.81 10.63 7.05; F21 12.50 11.43 7.89; F22 11.32 11.41 6.07; F23 12.67 9.77 6.51; C24 9.38 10.09 7.48; C25 8.34 9.42 8.13; C26 6.93 9.56 7.68; O27 8.53 8.65 9.13; H28 9.15 10.75 6.66; H29 6.84 10.21 6.81; H30 6.34 9.96 8.50; H31 6.53 8.58 7.45"}, {"state": "ZrF₄", "formula": "ZrF₄", "bonded_neighbours_Å": {"Zr1": "F5 1.90, F3 1.90, F2 1.90, F4 1.90"}, "bader_charges_e": {"Zr1": 2.75, "F5": -0.69}}]}, "notes_on_the_results": {"doubts": ["In the surface with 2 tfac on its Zr atom and 2 F fewer the ligands come within 2.9 Å of their periodic images, so its energy is that of a crowded layer."]}, "run_times": ["r²SCAN+rVV10 relaxation in our DFT code, with the learned potential PET-MAD choosing the steps, 17 runs (160 to 191 atoms): 61 to 480 s each on 16 vCPUs (AMD EPYC, AMD EPYC 9755, Intel Xeon).", "r²SCAN+rVV10 single point in our DFT code, with a search for lower electronic states, 17 runs (160 to 191 atoms): 142 to 1,038 s each on 16 vCPUs (AMD EPYC, AMD EPYC 9755, Intel Xeon, Intel Xeon 6975P-C, Intel Xeon Platinum 8488C).", "search for low forms with the learned potential PET-MAD and D3(BJ), 7 runs (160 to 191 atoms): 2,609 to 9,487 s each on 16 vCPUs (AMD EPYC, Intel Xeon).", "search for low forms with the learned potential PET-MAD and D3(BJ) (165 atoms): 3,458 s on 32 vCPUs (AMD EPYC).", "rev-vdW-DF2 single point in our DFT code, with a search for lower electronic states, 5 runs (160 to 191 atoms): 96 to 189 s each on 16 vCPUs (AMD EPYC, AMD EPYC 9755, Intel Xeon).", "RPBE single point in our DFT code, with a search for lower electronic states, 5 runs (160 to 191 atoms): 77 to 169 s each on 16 vCPUs (AMD EPYC, AMD EPYC 9755, Intel Xeon 6975P-C).", "HSE06-D3(BJ) single point in our DFT code, with a search for lower electronic states, 3 runs (165 to 191 atoms): 23 to 38 s each on one H100.", "ωB97M-V single point in our DFT code, with a search for lower electronic states, 3 runs (165 to 191 atoms): 79 to 81 s each on one H100.", "search for a molecule's low forms with the learned potential OrbMol-v2, 4 runs (2 to 31 atoms): 13 to 160 s each on 8 vCPUs (AMD EPYC, Intel Xeon).", "r²SCAN+rVV10 relaxation of a molecule in our DFT code, with the learned potential OrbMol-v2 choosing the steps, 5 runs (2 to 31 atoms): 12 to 202 s each on 16 vCPUs (AMD EPYC, Intel Xeon).", "r²SCAN+rVV10 single point of a molecule in our DFT code, with a search for lower electronic states, 3 runs (15 to 31 atoms): 43 to 241 s each on 16 vCPUs (AMD EPYC, Intel Xeon).", "rev-vdW-DF2 single point of a molecule in our DFT code, with a search for lower electronic states, 2 runs (15 to 31 atoms): 20 to 51 s each on 16 vCPUs (AMD EPYC).", "RPBE single point of a molecule in our DFT code, with a search for lower electronic states, 2 runs (15 to 31 atoms): 10 to 43 s each on 16 vCPUs (AMD EPYC, AMD EPYC 9755).", "HSE06-D3(BJ) single point of a molecule in our DFT code, with a search for lower electronic states, 2 runs (5 to 15 atoms): 12 to 19 s each on one H200.", "ωB97M-V single point of a molecule in our DFT code, with a search for lower electronic states, 2 runs (5 to 15 atoms): 14 to 22 s each on one H200.", "r²SCAN+rVV10 single point of a molecule in our DFT code, with a search for lower electronic states, 2 runs (2 to 5 atoms): 32 to 44 s each on 8 vCPUs (AMD EPYC).", "rev-vdW-DF2 single point of a molecule in our DFT code, with a search for lower electronic states, 2 runs (2 to 5 atoms): 18 to 20 s each on 8 vCPUs (AMD EPYC).", "RPBE single point of a molecule in our DFT code, with a search for lower electronic states, 2 runs (2 to 5 atoms): 9 to 12 s each on 8 vCPUs (AMD EPYC).", "HSE06-D3(BJ) single point of a molecule in our DFT code, with a search for lower electronic states (2 atoms): 19 s on 8 vCPUs (AMD EPYC).", "ωB97M-V single point of a molecule in our DFT code, with a search for lower electronic states (2 atoms): 66 s on 8 vCPUs (AMD EPYC).", "HSE06-D3(BJ) single point in our DFT code, with a search for lower electronic states, 2 runs (160 atoms): 21 to 22 s each on one H200.", "ωB97M-V single point in our DFT code, with a search for lower electronic states, 2 runs (160 atoms): 59 to 61 s each on one H200.", "HSE06-D3(BJ) single point of a molecule in our DFT code, with a search for lower electronic states (31 atoms): 17 s on one H100.", "ωB97M-V single point of a molecule in our DFT code, with a search for lower electronic states (31 atoms): 36 s on one H100.", "r²SCAN+rVV10 single point of the bulk crystal in our DFT code, with a search for lower electronic states (30 atoms): 18 s on 16 vCPUs (AMD EPYC).", "rev-vdW-DF2 single point of the bulk crystal in our DFT code, with a search for lower electronic states (30 atoms): 11 s on 16 vCPUs (AMD EPYC).", "RPBE single point of the bulk crystal in our DFT code, with a search for lower electronic states (30 atoms): 10 s on 16 vCPUs (AMD EPYC).", "HSE06-D3(BJ) single point of the bulk crystal in our DFT code, with a search for lower electronic states (30 atoms): 23 s on one H200.", "ωB97M-V single point of the bulk crystal in our DFT code, with a search for lower electronic states (30 atoms): 36 s on one H200."]}